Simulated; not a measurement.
{"material": "amorphous SiO₂/largely crystalline HfO₂ with an oxide layer of 50% Al and 50% Bi", "family": "dipole layers between amorphous silica and largely crystalline hafnia", "design": {"dopant": "Bi", "codopant": "Al", "share": 50}, "added_cations_1e14_per_cm2": {"Al": 3.63, "Bi": 3.63}, "method": "Learned potentials made this structure. NEP89 quenched the two films, and PET-MAD relaxed them, and then, with every mass set to 25 u, melted the middle of the stack at 5000 K, held it at 3200 K for 4.5 ps, cooled it to 1400 K in 9 ps and then to 100 K, and relaxed it. r²SCAN at 500 eV (PAW, Γ point, dipole correction) then relaxed it for up to 12 steps, towards 0.12 eV/Å. Atoms tagged 0 stayed where the potentials put them, and those tagged 2 moved as one body. The undoped stacks' and crystalline oxides' values were calculated beforehand in the DFT code, with the same PAW files. A threshold shift is the vacuum step of a blank, which is the same stack with a layer of HfO₂, less this stack's.", "check_against_measurements": "This method missed its check: for six elements, differences between mean shifts were 0.32 V off, where 0.25 was allowed and predicting no change gives 0.44. That supports a large change's direction, and not its size. The other quantities are unchecked. Measured with Al alone, in other stacks: +40 mV for each 10¹⁴/cm² (Suarez-Segovia et al., IEEE Electron Device Letters), and +0.12 V for 0.56 nm of its oxide (Zheng et al., IEEE Transactions on Electron Devices, 2022). No measured shift was compared for Bi.", "limits": "There is no silicon channel, gate metal or fixed charge, and the layer was put at the interface by hand. The potentials have no explicit long-range electrostatics. PET-MAD's energies favour large dipoles more than r²SCAN's do, so it probably exaggerates differences between layers. The slab's free faces can set its gap. The melt's height is fixed by an assumed volume for each oxide, which the added thickness mostly repeats.", "note": "This is one small glass. Its step scatters from glass to glass by 0.6 to 1.2 V, depending on the layer, so only the mean of many is a prediction. A state's shares are as the DFT code divides it among the atoms, and another division would give other shares.", "zero_of_the_shifts": "The blank only adds HfO₂ to HfO₂, which should shift nothing, yet its vacuum step lies 0.26 ± 0.05 V from that of the stack with no layer, for an unknown cause. So the zero of these shifts is unsure by about that much, and those from the blank were mostly more negative than the measured ones.", "threshold_shift_of_all_cells_V": {"mean": -0.333, "standard_error": 0.073, "cells": 126, "mean_from_the_stack_with_no_layer": -0.07}, "r2SCAN": {"vacuum_step_hafnia_less_silica_eV": -0.713, "slab_gap_eV": 2.797, "highest_filled_state_shares": {"Si": 0.01, "O": 0.96, "Hf": 0.03, "Al": 0.0, "Bi": 0.0}, "lowest_empty_state_shares": {"Si": 0.03, "O": 0.43, "Hf": 0.0, "Al": 0.01, "Bi": 0.53}, "threshold_shift_V": -0.98, "largest_force_left_eV_per_angstrom": 0.113, "dopants": {"Al": {"effective_coordination_number": 4.14, "oxygen_bond_angstrom": 1.777, "share_of_its_oxygens_on_Si": 0.4, "share_of_its_oxygens_on_Hf": 0.73}, "Bi": {"effective_coordination_number": 3.4, "oxygen_bond_angstrom": 2.16, "share_of_its_oxygens_on_Si": 0.77, "share_of_its_oxygens_on_Hf": 0.23}}, "Si_O_Si_bridges": 39, "oxygens_on_one_Si": 18, "O_O_bonds": 0}, "structure_from_the_learned_potentials": {"cell_angstrom": [10.5, 10.5, 29.0], "elements": "Si O O O O O Si O O O O O Si Si O Si O O O Si O O O Si O Si Si Si O O Si Si O Si Si Si O O O Si Si O Si O O Si O O O O O Si O Si O O O O Si O Si O Si O O O O O O O O O O O O O O O Hf Hf O O O O O Hf Hf Hf Hf O O O O O O O Hf O Hf Hf O Hf O Hf Hf O O O O O Hf O O O O O O Hf O O O Hf O O Hf Hf O Hf O O Hf O Hf Hf O Hf O O O O O O Hf Hf O O O Al Bi Al O O O Bi Al O O Al O Bi O O Bi O", "tags": "11011111001111111000010010000111011000100000100000101010101000101110011111122212122121211121221121222221222111211212211212111112221221221112221111111111111111111111", "positions_angstrom": [[9.655, 2.983, 11.53], [1.394, 5.917, 13.14], [5.498, 1.942, 7.768], [5.235, 7.278, 11.737], [8.248, 3.808, 11.429], [3.535, 7.814, 9.814], [2.452, 6.743, 9.389], [1.041, 2.383, 19.942], [8.62, 5.064, 6.668], [3.021, 6.167, 7.974], [1.711, 9.042, 12.079], [5.688, 4.492, 11.183], [4.867, 8.29, 10.564], [7.116, 4.918, 11.834], [5.333, 8.256, 15.597], [4.541, 3.06, 14.844], [10.235, 6.336, 11.09], [2.45, 4.68, 5.765], [6.457, 4.384, 7.997], [3.416, 8.642, 6.229], [3.221, 0.674, 7.408], [8.445, 6.041, 9.072], [1.993, 8.897, 7.025], [6.089, 3.212, 6.946], [0.485, 7.724, 15.029], [8.752, 9.887, 7.29], [2.376, 6.126, 6.459], [6.188, 8.374, 7.78], [5.011, 3.895, 5.942], [3.794, 1.704, 9.877], [0.928, 5.473, 11.665], [3.083, 9.798, 12.454], [9.232, 0.253, 5.99], [8.841, 6.841, 10.438], [1.474, 6.513, 14.694], [0.744, 7.982, 7.552], [3.233, 3.182, 7.76], [9.786, 8.64, 7.462], [1.054, 7.522, 9.077], [7.53, 5.58, 7.784], [8.826, 3.444, 6.569], [0.48, 1.343, 7.608], [0.002, 1.269, 6.048], [3.533, 9.895, 5.199], [2.222, 5.686, 10.636], [3.462, 3.5, 6.161], [7.404, 2.807, 6.098], [4.726, 8.61, 7.162], [8.807, 0.345, 8.609], [3.287, 2.171, 5.254], [3.748, 9.26, 13.831], [3.953, 1.818, 8.31], [8.522, 1.625, 15.37], [2.821, 0.724, 5.802], [8.78, 4.136, 14.632], [9.991, 2.781, 5.641], [2.997, 0.91, 12.46], [9.069, 2.975, 8.111], [3.74, 8.431, 15.241], [6.768, 6.92, 7.362], [9.789, 1.638, 8.668], [0.836, 6.633, 6.621], [9.419, 2.643, 14.47], [7.237, 9.408, 7.116], [4.378, 9.664, 11.342], [9.975, 1.964, 10.268], [0.463, 3.929, 11.64], [3.229, 7.18, 5.548], [1.272, 0.677, 5.287], [8.978, 8.439, 10.428], [7.717, 6.37, 11.498], [6.008, 8.548, 9.412], [0.8, 7.804, 18.612], [9.057, 5.314, 20.15], [10.079, 10.457, 18.434], [10.108, 5.29, 23.752], [2.051, 5.296, 23.791], [7.619, 3.548, 21.983], [0.622, 0.537, 20.001], [0.903, 0.04, 23.372], [7.787, 0.476, 17.387], [10.145, 3.539, 21.795], [2.052, 8.789, 23.792], [8.765, 8.826, 20.183], [4.852, 5.302, 23.733], [7.818, 10.418, 19.29], [3.483, 8.794, 22.257], [9.595, 3.463, 19.446], [9.632, 7.124, 19.444], [6.348, 1.044, 20.048], [4.854, 1.801, 23.735], [2.476, 2.938, 17.456], [10.145, 7.042, 21.795], [4.894, 7.046, 21.775], [2.201, 10.431, 18.852], [9.048, 1.536, 20.17], [8.736, 5.297, 22.279], [9.183, 9.197, 13.384], [8.735, 1.797, 22.279], [0.903, 7.042, 23.374], [7.621, 7.049, 21.984], [6.144, 0.05, 23.367], [4.852, 8.799, 23.731], [1.236, 9.315, 17.462], [0.904, 3.541, 23.374], [2.365, 0.042, 21.974], [4.893, 3.545, 21.779], [4.372, 1.59, 15.384], [3.831, 8.776, 20.1], [3.32, 5.356, 20.157], [6.145, 3.548, 23.366], [9.898, 2.538, 17.57], [3.041, 7.013, 14.79], [7.292, 5.299, 23.796], [7.614, 3.421, 18.838], [2.367, 3.545, 21.977], [10.108, 8.798, 23.751], [6.353, 1.256, 16.01], [4.638, 4.171, 18.326], [2.054, 1.791, 23.791], [4.029, 4.442, 15.498], [6.145, 7.049, 23.364], [6.346, 6.677, 19.179], [3.756, 1.956, 20.068], [4.486, 6.926, 19.572], [5.843, 2.887, 19.276], [0.731, 4.54, 18.638], [3.484, 1.794, 22.26], [7.295, 1.801, 23.801], [7.617, 0.051, 21.985], [2.59, 3.604, 19.283], [7.292, 8.8, 23.797], [3.483, 5.296, 22.259], [4.581, 0.084, 19.4], [2.364, 7.044, 21.972], [8.735, 8.8, 22.278], [6.117, 9.322, 18.608], [4.278, 3.235, 13.232], [10.338, 10.069, 16.055], [4.892, 0.047, 21.778], [10.112, 1.791, 23.748], [10.143, 0.038, 21.792], [6.65, 7.518, 17.35], [0.892, 3.676, 16.682], [8.546, 7.331, 17.876], [6.23, 3.153, 15.19], [0.411, 2.599, 15.052], [4.772, 5.209, 16.897], [4.377, 5.475, 12.612], [9.425, 0.946, 16.839], [7.978, 8.278, 15.568], [9.484, 2.117, 12.888], [1.216, 5.36, 15.746], [4.786, 1.645, 11.721], [7.168, 4.652, 15.015], [5.298, 1.456, 17.866], [6.586, 5.196, 13.411], [9.619, 8.787, 15.051], [6.442, 0.126, 14.431], [10.169, 9.743, 11.647], [2.886, 9.123, 16.399], [6.466, 5.643, 16.312], [6.754, 8.695, 13.893], [4.367, 6.795, 17.557]]}, "structure_after_r2SCAN": {"cell_angstrom": [10.5, 10.5, 29.0], "elements": "Si O O O O O Si O O O O O Si Si O Si O O O Si O O O Si O Si Si Si O O Si Si O Si Si Si O O O Si Si O Si O O Si O O O O O Si O Si O O O O Si O Si O Si O O O O O O O O O O O O O O O Hf Hf O O O O O Hf Hf Hf Hf O O O O O O O Hf O Hf Hf O Hf O Hf Hf O O O O O Hf O O O O O O Hf O O O Hf O O Hf Hf O Hf O O Hf O Hf Hf O Hf O O O O O O Hf Hf O O O Al Bi Al O O O Bi Al O O Al O Bi O O Bi O", "tags": "11011111001111111000010010000111011000100000100000101010101000101110011111122212122121211121221121222221222111211212211212111112221221221112221111111111111111111111", "positions_angstrom": [[9.886, 2.784, 11.516], [1.515, 5.757, 13.084], [5.498, 1.942, 7.768], [5.312, 6.9, 11.587], [8.495, 3.608, 11.406], [3.584, 7.773, 9.794], [2.476, 6.719, 9.393], [1.441, 1.664, 19.698], [8.62, 5.064, 6.668], [3.021, 6.167, 7.974], [1.943, 8.728, 12.102], [5.934, 4.223, 11.068], [4.97, 8.049, 10.546], [7.322, 4.668, 11.764], [5.73, 7.627, 15.394], [4.901, 2.539, 14.659], [10.342, 6.094, 10.998], [2.45, 4.68, 5.765], [6.457, 4.384, 7.997], [3.416, 8.642, 6.229], [3.221, 0.674, 7.408], [8.465, 5.989, 9.058], [1.993, 8.897, 7.025], [6.089, 3.212, 6.946], [0.948, 7.324, 15.234], [8.752, 9.887, 7.29], [2.376, 6.126, 6.459], [6.188, 8.374, 7.78], [5.011, 3.895, 5.942], [3.81, 1.644, 9.878], [1.061, 5.302, 11.618], [3.307, 9.479, 12.528], [9.232, 0.253, 5.99], [8.952, 6.701, 10.434], [1.817, 6.079, 14.67], [0.744, 7.982, 7.552], [3.233, 3.182, 7.76], [9.786, 8.64, 7.462], [1.089, 7.532, 9.085], [7.53, 5.58, 7.784], [8.826, 3.444, 6.569], [0.48, 1.343, 7.608], [0.002, 1.269, 6.048], [3.533, 9.895, 5.199], [2.31, 5.585, 10.568], [3.462, 3.5, 6.161], [7.404, 2.807, 6.098], [4.726, 8.61, 7.162], [8.807, 0.345, 8.609], [3.287, 2.171, 5.254], [3.99, 8.838, 13.837], [3.953, 1.818, 8.31], [8.853, 1.173, 15.233], [2.821, 0.724, 5.802], [9.1, 3.709, 14.491], [9.991, 2.781, 5.641], [3.218, 0.587, 12.491], [9.069, 2.975, 8.111], [4.138, 7.891, 15.152], [6.768, 6.92, 7.362], [9.789, 1.638, 8.668], [0.836, 6.633, 6.621], [9.731, 2.215, 14.35], [7.237, 9.408, 7.116], [4.609, 9.376, 11.424], [10.174, 1.862, 10.207], [0.683, 3.733, 11.665], [3.229, 7.18, 5.548], [1.272, 0.677, 5.287], [9.116, 8.291, 10.451], [7.877, 6.163, 11.521], [6.077, 8.451, 9.411], [1.19, 7.169, 18.391], [9.452, 4.606, 19.923], [10.453, 9.787, 18.207], [10.523, 4.558, 23.517], [2.466, 4.564, 23.556], [8.034, 2.816, 21.748], [1.031, -0.183, 19.771], [1.318, -0.691, 23.137], [8.174, -0.152, 17.166], [10.56, 2.808, 21.56], [2.467, 8.058, 23.556], [9.186, 8.116, 19.945], [5.267, 4.57, 23.498], [8.238, 9.734, 19.06], [3.898, 8.063, 22.022], [10.008, 2.764, 19.256], [10.06, 6.416, 19.23], [6.741, 0.336, 19.813], [5.269, 1.069, 23.5], [2.875, 2.31, 17.207], [10.56, 6.31, 21.56], [5.309, 6.315, 21.539], [2.576, 9.741, 18.626], [9.448, 0.831, 19.947], [9.151, 4.566, 22.044], [9.601, 8.638, 13.252], [9.15, 1.066, 22.044], [1.318, 6.311, 23.138], [8.036, 6.318, 21.748], [6.559, -0.682, 23.132], [5.268, 8.067, 23.496], [1.576, 8.656, 17.195], [1.319, 2.81, 23.139], [2.78, -0.69, 21.738], [5.308, 2.813, 21.543], [4.752, 1.043, 15.122], [4.236, 8.083, 19.87], [3.708, 4.628, 19.94], [6.56, 2.817, 23.131], [10.335, 1.919, 17.369], [3.405, 6.498, 14.654], [7.708, 4.568, 23.561], [8.018, 2.697, 18.629], [2.782, 2.813, 21.741], [10.523, 8.066, 23.516], [6.732, 0.706, 15.819], [5.062, 3.461, 18.146], [2.469, 1.059, 23.556], [4.364, 3.887, 15.352], [6.56, 6.318, 23.128], [6.706, 5.999, 18.958], [4.157, 1.231, 19.838], [4.839, 6.229, 19.368], [6.261, 2.198, 19.137], [1.155, 3.884, 18.469], [3.899, 1.062, 22.024], [7.71, 1.069, 23.566], [8.032, -0.681, 21.75], [3.001, 2.884, 19.067], [7.707, 8.069, 23.562], [3.898, 4.565, 22.024], [4.962, -0.613, 19.129], [2.779, 6.313, 21.737], [9.15, 8.068, 22.042], [6.544, 8.645, 18.358], [4.607, 2.825, 13.064], [10.727, 9.628, 15.805], [5.307, -0.684, 21.543], [10.527, 1.06, 23.512], [10.558, -0.694, 21.557], [7.07, 6.886, 17.197], [1.298, 3.111, 16.506], [8.962, 6.628, 17.662], [6.581, 2.624, 14.958], [0.75, 2.143, 14.828], [5.136, 4.567, 16.771], [4.57, 5.067, 12.515], [9.783, 0.386, 16.649], [8.391, 7.674, 15.382], [9.715, 1.755, 12.749], [1.559, 4.835, 15.594], [4.975, 1.262, 11.581], [7.472, 4.148, 14.857], [5.683, 0.778, 17.638], [6.795, 4.845, 13.345], [10.0, 8.286, 14.923], [6.852, -0.471, 14.286], [10.473, 9.504, 11.616], [3.391, 8.544, 16.393], [6.806, 5.032, 16.203], [7.147, 8.104, 13.726], [4.64, 6.126, 17.382]]}, "run_times": ["melt and quench of 2 cells with the learned potential PET-MAD, 64 runs (164 atoms): 3,528 to 5,524 s each on 4 vCPUs (AMD EPYC).", "r²SCAN relaxation, 128 runs (164 atoms): 132 to 892 s each on 16 vCPUs (AMD EPYC, Intel Xeon).", "HSE06 single point, 4 runs (164 atoms): 434 to 742 s each on 16 vCPUs (AMD EPYC, Intel Xeon)."]}